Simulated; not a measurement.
{"formula": "Tl3SrNi2F9", "space_group": "P-3m1", "property": "Bader charges", "method": {"name": "r²SCAN+U (U = 2.4 eV on Ni), with Bader's analysis of the density", "program": "our DFT code", "known_error": "In our tests on over 100 crystals, our DFT code's and VASP's mean charges of an element differed by 0.01 e in the median, and by about 0.3 e at most, in perchlorates, where our DFT code's match a calculation with all the electrons."}, "notes": ["A Bader charge is not an oxidation state: in a salt it's usually smaller, and in an alloy it also counts how the atoms share the space.", "Our own script averages the atoms' charges, and gives any maximum of the density on a bond between two like atoms of a non-metal or metalloid to those atoms.", "The values leave out spin–orbit coupling.", "The remaining notes are on the crystal's structure and ground state.", "In our tests on five chlorides and bromides, the gap in r²SCAN with a U was up to 1.5 eV too narrow. We have tested no fluoride, whose gap may be several eV too narrow.", "With spin–orbit coupling a gap in r²SCAN+U is usually too narrow, so it needn't be nearer the real one than the gap without.", "r²SCAN+U can choose the wrong magnetic order, or give one to a crystal that really has none."], "structure": {"cell": {"a": 5.965, "c": 7.677}, "sites": [["Tl", "1a", 0, 0, 0], ["Tl", "2d", "1/3", "2/3", 0.2914], ["Sr", "1b", 0, 0, 0.5], ["Ni", "2d", "1/3", "2/3", 0.8465], ["F", "3e", 0.5, 0, 0], ["F", "6i", 0.1764, 0.8236, 0.6995]], "relaxed_in": "r²SCAN+U (U = 2.4 eV on Ni)", "starting_structure": "a calculated one from the Alexandria database"}, "values": {"mean_charges_e": {"Tl": 0.87, "Sr": 1.7, "Ni": 1.49, "F": -0.81}, "mean_basin_volumes_Å3": {"Tl": 26.8, "Sr": 16.1, "Ni": 8.7, "F": 13.6}}, "ground_state": {"method": "r²SCAN+U", "program": "our DFT code", "energy_above_hull_meV_per_atom": 32, "magnetic_order": "antiferromagnetic"}, "run_times": {"this_property": ["Our DFT code, r²SCAN+U single point with Bader charges (15 atoms, 240 k-points, spin-polarised): 41 s on 16 vCPUs (Intel Xeon)."]}}